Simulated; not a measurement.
{"step": "HI* → H* + I*", "covered_by": "I*, 3 in the cell, or 3.3 a nm²", "face": "CoAl(110)", "about": "Part of a network of reactions for the thermal atomic layer deposition of CoAl on itself. The slab was cut from the crystal at rev-vdW-DF2's lattice (a = 2.839 Å), and is 6.2 Å thick, with its lowest 50% of atoms held and Al and Co outermost. It's the face that NiAl and RhAl have lowest in rev-vdW-DF2, and its surface energy is 5% above that of CoAl's own lowest, (210), at the middle of the film's range of chemical potentials. In rev-vdW-DF2's tests of this slab with Cl, CO and an adatom, a finer k-mesh than the energies' moved an energy of adsorption by up to 0.02 eV (0.8%), a wider cell (where the site was the same) by 0.006 eV (0.3%), and more held layers by 0.04 eV (1.9%), where the percentages are of those energies' mean size. The clean slab has no moment in rev-vdW-DF2, but r²SCAN+rVV10 has a magnetic state that is 41 meV an atom lower, which isn't used.", "method": "Plane-wave PAW DFT in our DFT code. rev-vdW-DF2 made the structures and vibrations, from starts that learned potentials proposed, and r²SCAN+rVV10, optB88-vdW and RPBE are single points on those structures. optB88-vdW is close kin to rev-vdW-DF2, so their agreement shows little. RPBE has no dispersion, so it binds large fragments too weakly, to the slab and to each other. A star marks what is adsorbed. Energies are electronic, with no zero-point energy unless they say so. PET-MAD ran with D3 dispersion. The slab is Al32Co32, with its lowest 32 atoms held, in a cell of 0.91 nm² by 22.5 Å, with a dipole correction. Its k-mesh is 2×2 shifted for structures and 3×3 shifted for energies, which are extrapolated from a Gaussian smearing of 0.2 eV. Each energy had a search for lower electronic states. rev-vdW-DF2's also tested for a magnet, and the other methods have spin only where it found one. In a bond or a structure the slab's atoms are marked (s) and the layer's (l), and z is from the slab's highest atom under the layer alone. Atoms count as bonded within 1.22 times the sum of their covalent radii plus 0.1 Å, and hollows of different stacking aren't told apart. Wavenumbers are with the slab held still, so by the reduced mass the stretch of a bond to one of its atoms is too low, by up to about half where that atom is much the lighter. The layer is held still too, so the stretch of a heavy atom's bond to one of its light atoms can be several times too low. The layer's copies are spectators, and whatever the equation names is added to them. Every structure has that same count, which stay whole on the slab but are arranged anew, and its energy is taken against the layer alone, as its own search arranged it, which needn't be the lowest way. What is added can squeeze the spectators into the rest of a small cell, which can cost more than on a wide face at this coverage. Only a metal atom that is added, bare or in a complex, may bond to spectators, and not if one of its ligands is their like. Any other bond to one counts as another species, and so as another step. Whether such a layer would form, or last at a process's temperature, isn't tested here. Each reactant and product is at its lowest found, in a cell of its own with the whole layer.", "the_layer_alone_in_rev-vdW-DF2": {"copies_by_their_bonds": {"I to 2 Al and 2 Co": 3}}, "search": "The learned potential PET-MAD began 18 scans and 40 guesses with the bonds half made, tried tops in 112 further arrangements of the spectators, and refined the lowest. DFT tried 3 of its lowest paths, and a lower one may exist. Moves between sites, of the spectators too, are taken to be faster than the step.", "known_errors": ["Against 15 barriers of small molecules on Ru, Rh, Ir and NiAl, derived from measurements (three are those of functionals that match molecular beams, one of them RPBE), the mean absolute error was 0.41 eV (46% of the mean size) in rev-vdW-DF2, 0.50 (55%) in r²SCAN+rVV10, 0.35 (39%) in optB88-vdW and 0.16 (18%) in RPBE. On average rev-vdW-DF2 put the 7 from the gas 0.56 eV (77%) too low, the 5 splittings on the surface 0.29 eV (31%) too low and the 3 recombinations 0.28 eV (22%) too high. In rev-vdW-DF2, 29 differences between them of over 0.2 eV (0.87 on average) were 58% off, and 86% had the right sign. So rev-vdW-DF2 missed our pass mark (0.2 eV and 25%, with differences under 50% off and 85% right in sign). RPBE met it. Trends between faces are barely tested. No measured case had a halogen, a precursor or a large ligand, or was on Mo or a silicide.", "That check is of clean faces. Among spectators only two values were checked, water's binding among O on Ru and CO's barrier to burning among O on Rh (with 0.44 of a layer, against the measured 0.5), and the mean absolute error was 0.18 eV (20% of the mean size) in rev-vdW-DF2, 0.33 (37%) in r²SCAN+rVV10, 0.18 (21%) in optB88-vdW and 0.27 (30%) in RPBE. These are too few for a pass.", "A lower arrangement may exist. A fragment that is no step's reactant has seldom had such a start.", "Of 161 random states and tops on covered faces, a search twice as long from another seed found one lower by over 0.1 eV for 29 (18%), by 1.12 eV at most, and only a higher one for 25. It found one for 1 of the 2 that had none.", "In 14 random cases with no spin in the narrower cells, VASP's r²SCAN+rVV10 gave the saddles' heights over their two ends within 0.008 eV of this program's on average (1.0% of their mean size), and 0.04 eV at worst."], "outcome": "The top is a saddle that was converged on DFT's forces, with a negative curvature along its mode. DFT relaxations from its two sides gave the structures before and after it. Those could stop at 0.05 eV/Å, so either may be a shelf and no true minimum. The saddle's mode hardly changes the reacting I–H distance, so it's mainly another motion, such as a turn, a slide or an approach to the slab.", "top_above_the_reactants_eV": {"covered": {"rev-vdW-DF2": 0.02, "r²SCAN+rVV10": 0.0, "optB88-vdW": 0.02, "RPBE": 0.02, "range": "0.02 eV, of values near zero (0.02 eV without RPBE)"}, "clean": {"rev-vdW-DF2": 0.03, "r²SCAN+rVV10": 0.03, "optB88-vdW": 0.04, "RPBE": 0.06}}, "top_above_the_free_molecule_eV": {"covered": {"rev-vdW-DF2": -0.78, "r²SCAN+rVV10": -0.9, "optB88-vdW": -0.76, "RPBE": -0.11, "range": "0.79 eV, 124% of their mean size (0.14 eV without RPBE)", "signs": "agree"}, "clean": {"rev-vdW-DF2": -0.63, "r²SCAN+rVV10": -0.74, "optB88-vdW": -0.59, "RPBE": -0.07}}, "top_above_the_products_eV": {"covered": {"rev-vdW-DF2": 2.47, "r²SCAN+rVV10": 2.76, "optB88-vdW": 2.41, "RPBE": 2.4, "range": "0.36 eV, 14% of their mean size (0.35 eV without RPBE)"}, "clean": {"rev-vdW-DF2": 2.28, "r²SCAN+rVV10": 2.5, "optB88-vdW": 2.23, "RPBE": 2.18}}, "reaction_energy_eV": {"covered": {"rev-vdW-DF2": -2.45, "r²SCAN+rVV10": -2.76, "optB88-vdW": -2.39, "RPBE": -2.38, "range": "0.38 eV, 15% of their mean size (0.37 eV without RPBE)", "signs": "agree"}, "clean": {"rev-vdW-DF2": -2.25, "r²SCAN+rVV10": -2.48, "optB88-vdW": -2.19, "RPBE": -2.12}}, "rise_of_the_top_from_the_clean_face_eV": {"rev-vdW-DF2": -0.15, "r²SCAN+rVV10": -0.16, "optB88-vdW": -0.17, "RPBE": -0.04, "range": "0.13 eV, 100% of their mean size (0.02 eV without RPBE)", "signs": "agree"}, "rates": {"about": "By transition-state theory, at kT/h over the highest in free energy of the top and the two sides, with no tunnelling, diffusion or count of equivalent paths. Where two fragments meet, a constant is per site, and is to be multiplied by both coverages. The adsorbate's atoms vibrate harmonically on a rigid slab, with imaginary modes and those under 50 cm⁻¹ raised to that, which understates the entropy of what is loosely bound. They leave out the layer's own vibrations and the entropy of its arrangements.", "°C": [200, 300, 400], "forward": {"rev-vdW-DF2_zero_point_change_to_the_top_eV": -0.01, "rev-vdW-DF2_prefactor_over_the_top_at_300_°C_per_s": "2.2e+12", "log10_rate_constant_per_s": {"rev-vdW-DF2": [12.3, 12.3, 12.3], "r²SCAN+rVV10": [12.5, 12.5, 12.5], "optB88-vdW": [12.2, 12.3, 12.3], "RPBE": [12.3, 12.3, 12.3], "range": [0.3, 0.2, 0.2], "range_without_RPBE": [0.3, 0.2, 0.2]}}, "backward": {"rev-vdW-DF2_zero_point_change_to_the_top_eV": -0.02, "rev-vdW-DF2_prefactor_over_the_top_at_300_°C_per_s": "5.9e+12", "log10_rate_constant_per_s": {"rev-vdW-DF2": [-13.4, -8.8, -5.5], "r²SCAN+rVV10": [-16.5, -11.4, -7.7], "optB88-vdW": [-12.8, -8.3, -5.1], "RPBE": [-12.6, -8.1, -5.0], "range": [3.9, 3.3, 2.7], "range_without_RPBE": [3.7, 3.1, 2.6]}}, "from_the_gas": {"about": "Of an ideal gas that is trapped at every collision, and then either leaves or takes this step, on 15 sites a nm². It assumes a free way to where the path begins, which may be a ready hole in the layer, so the real chance may be orders of magnitude lower.", "collisions_per_site_and_s_at_10_Pa": [7100.0, 6500.0, 6000.0], "log10_chance_per_collision_if_the_way_in_is_free": {"rev-vdW-DF2": [0.0, 0.0, 0.0], "r²SCAN+rVV10": [0.0, 0.0, 0.0], "optB88-vdW": [0.0, 0.0, 0.0], "RPBE": [-1.8, -1.9, -1.9], "range": [1.8, 1.9, 1.9], "range_without_RPBE": [0.0, 0.0, 0.0]}}}, "in_rev-vdW-DF2": {"apart": {"HI*": "I to 1 Co", "H*": "H to 2 Co", "I*": "I to 2 Al and 2 Co"}, "along_the_path": {"before": {"eV_against_the_top_on_the_structures_mesh": 0.0, "parting_I1–H2_Å": 1.67, "bonded": "I to 1 Co"}, "top": {"eV_against_the_top_on_the_structures_mesh": 0.0, "parting_I1–H2_Å": 1.68, "bonded": "I to 1 Co"}, "after": {"eV_against_the_top_on_the_structures_mesh": -2.1, "parting_I1–H2_Å": 3.21, "bonded": "I to 2 Al and 2 Co; H to 2 Co"}}, "at_the_top": {"bonds_to_the_slab_Å": {"I1–Co(s)": [2.54]}, "own_bonds_Å": {"I1–H2": 1.68}, "bader_charge_e": 0.07, "bader_charges_e": {"I1": 0.14, "H2": -0.06}, "work_function_eV": {"the_layer_alone": 4.6, "with_it": 4.21}, "wavenumbers_cm-1": "32i 43 100 171 316 1842", "to_the_nearest_spectators_Å": ["I1–I(l) 4.30", "I1–I(l) 4.31", "I1–I(l) 4.60"], "structure_Å": "I1 0.00 0.00 2.45; H2 0.98 1.35 2.61; Co(s) -0.16 -0.24 -0.06; I(l) -4.21 0.83 2.12; I(l) 2.19 -3.69 2.12; I(l) -2.65 -3.75 2.11"}}, "notes": ["On the clean face, the saddle's mode hardly changes the reacting I–H distance, so it's mainly another motion, such as a turn, a slide or an approach to the slab."], "doubts": ["The barrier to getting through the layer from the gas has no estimate here, and may be what limits this step."], "run_times": ["a search for a fragment's layers with the learned potential PET-MAD (74 atoms): 1,195 s on 16 vCPUs (AMD EPYC).", "anneals by molecular dynamics, and relaxations with a learned potential, and not DFT (67 atoms): 94 s on one shared H100.", "relaxations with a learned potential, and not DFT (67 atoms): 1 s on one shared H100.", "rev-vdW-DF2 relaxation of a slab in our DFT code, 3 runs (67 atoms): 42 to 60 s each on 16 vCPUs (AMD EPYC).", "rev-vdW-DF2 single point on a slab in our DFT code, with a search for lower electronic states, 3 runs (67 to 69 atoms): 28 to 492 s each on 16 vCPUs (AMD EPYC, Intel Xeon).", "a search for a fragment's poses with the learned potential PET-MAD (66 atoms): 158 s on 16 vCPUs (AMD EPYC).", "a search for a step's saddles with the learned potential PET-MAD, 2 runs (66 to 69 atoms): 1,062 to 1,604 s each on 16 vCPUs (AMD EPYC).", "a search for a fragment's poses among spectators with the learned potential PET-MAD (69 atoms): 184 s on 16 vCPUs (Intel Xeon).", "rev-vdW-DF2 search for a saddle and its ends in our DFT code, with the learned potential PET-MAD choosing the steps (69 atoms): 454 s on 16 vCPUs (AMD EPYC).", "r²SCAN+rVV10 single point on a slab in our DFT code, with a search for lower electronic states, 2 runs (67 to 69 atoms): 79 to 112 s each on 16 vCPUs (AMD EPYC).", "optB88-vdW single point on a slab in our DFT code, with a search for lower electronic states, 2 runs (67 to 69 atoms): 34 to 41 s each on 16 vCPUs (AMD EPYC).", "RPBE single point on a slab in our DFT code, with a search for lower electronic states, 2 runs (67 to 69 atoms): 20 to 31 s each on 16 vCPUs (AMD EPYC).", "rev-vdW-DF2 force constants of an adsorbate by finite differences in our DFT code (69 atoms): 122 s on 16 vCPUs (AMD EPYC)."]}